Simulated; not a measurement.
{"formula": "AgBiSF2", "space_group": "Cmcm", "property": "refractive index and optical absorption", "method": {"name": "r²SCAN by independent particles, moved to HSE06's gap, without excitons, local fields, phonons or spin–orbit coupling", "program": "dft", "known_error": "In our tests on 54 crystals with direct gaps over 1.2 eV, it missed the refractive index measured below the gap by 3% on average, while Abbe numbers were about a quarter too high, and absorption near the edge was often only half the measured."}, "notes": ["If p, d or f levels of Bi form a band edge, spin–orbit coupling mixes them, which can brighten a weak or forbidden transition, though not one that parity forbids, and can shrink the spread between polarisations.", "The onsets share the error of HSE06's gap. In our tests on 56 compounds of Tl, Pb or Bi, HSE06 without spin–orbit coupling missed the measured gap by 0.5 eV on average, and was usually too wide.", "Coordinates of k are in the reciprocal axes of the conventional cell.", "The remaining notes are on the crystal's structure and ground state.", "r²SCAN puts Cu's and Ag's filled d levels too high, so such a compound's gap is typically 1 to 2 eV too narrow, and can close.", "With spin–orbit coupling a gap in r²SCAN is usually too narrow, so it needn't be nearer the real one than the gap without."], "caution": "Some of these results are doubtful; see the notes after them.", "structure": {"cell": {"a": 3.839, "b": 14.141, "c": 7.263}, "sites": [["Ag", "4a", 0, 0, 0], ["Bi", "4c", 0, 0.2613, 0.25], ["S", "4c", 0, 0.896, 0.25], ["F", "8f", 0, 0.3076, 0.5613]], "relaxed_in": "r²SCAN", "starting_structure": "a calculated one from the Open Quantum Materials Database"}, "values": {"refractive_index_at_long_wavelengths": 2.22, "electronic_permittivity": 4.92, "refractive_index_at_589_nm": 2.32, "refractive_index_at_589_nm_by_polarisation": {"along a": 2.37, "along b": 2.42, "along c": 2.18}, "birefringence_at_long_wavelengths": 0.188, "birefringence_at_589_nm": 0.238, "abbe_number": 15, "onset_of_direct_absorption_at_1_per_μm_eV": 3.79, "onset_above_band_gap_eV": 0.6, "onset_of_direct_absorption_at_10_per_μm_eV": 4.1, "direct_absorption_at_589_nm_per_μm": 0, "efficiency_of_an_ideal_solar_cell_0.5_μm_thick_by_direct_absorption_percent": 0.3}, "ground_state": {"method": "r²SCAN", "program": "dft", "energy_above_hull_meV_per_atom": 52, "magnetic_order": "none"}, "notes_on_the_results": {"notes": ["Every transition is moved up by 0.73 eV, which makes the least direct gap 3.71 eV, as in HSE06. The band gap in HSE06 is 3.19 eV, and without phonons nothing is absorbed between the two.", "The transition across r²SCAN's least direct gap, at the zone-boundary point k = (0, 1, 0), is forbidden or nearly so: its Kane energy 2|p|²/m is under 0.01 eV. The first transition at that point whose mean Kane energy is 1 eV or more lies 0.11 eV higher.", "Some polarisation reaches 1 per μm at 3.77 eV, and at 3.86 eV all of them do, a spread of 0.09 eV. By axis, it is first reached at 3.82 eV along a, 3.86 eV along b and 3.77 eV along c.", "Up to 11 eV, the mean ε₂, smoothed, has peaks of 7.4 at 4.7 eV and 6.5 at 7.7 eV.", "Sunlight (AM1.5G) offers 1.1 mA/cm² above the band gap of 3.19 eV, of which a film 500 nm thick on a mirror, with no reflection at its front, absorbs 0.1 by direct transitions. With only the radiative loss of a perfect absorber with that gap, a film's efficiency would be 0.3%. With so indirect a gap a real film also absorbs with a phonon's help, as silicon does, and could be far more efficient.", "Spin–orbit coupling, which is left out, narrows the least direct gap by 0.34 eV, and may move the onsets by as much. A solar cell's efficiency could be far from this one."]}, "run_times": {"this_property": ["HSE06 single point with band energies (10 atoms, 48 k-points, bands at 2 k-points): 19 s on 16 vCPUs (AMD EPYC).", "r²SCAN single point with independent-particle optics, 2 runs (10 atoms, 80 k-points): 10 s (1 k-point for the optics, 19 empty bands) and 1.8 min (39 empty bands) on 4 vCPUs (AMD EPYC).", "Together these used 13 vCPU-minutes."]}}